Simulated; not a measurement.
{"formula": "Cs2RbCrO4", "space_group": "C2", "property": "magnetic ground state among collinear orders", "method": {"name": "r²SCAN+U (U = 1 eV on Cr)", "program": "dft", "known_error": "On oxides and halides with a U in our tests, it told rightly whether a magnet has a net moment or is an antiferromagnet in 158 of 184, missed measured ordered moments by 0.3 μB on average, and gave an order to 10 of 11 that really have none. Its competing phases and elements may have used any of our builds. Put on one zero, their energies agreed within 0.13 meV per atom in nine of ten, but about one magnetic run in fifty ended in another state."}, "notes": ["The moments are spins alone, and a site's is that within a sphere whose radius is about 0.4 of its atom's shortest bond.", "With a U, an order of the d orbitals can distort a crystal far more than it really does."], "caution": "Some of these results are doubtful; see the notes after them.", "structure": {"cell": {"a": 10.681, "b": 6.707, "c": 6.357, "beta": 126.27}, "sites": [["Cs", "4c", 0.2413, 0, 0.2448], ["Rb", "2a", 0, 0.4898, 0], ["Cr", "2b", 0, 0.0533, 0.5], ["O", "4c", 0.0022, 0.2002, 0.7213], ["O", "4c", 0.167, 0.9178, 0.6564]], "relaxed_in": "r²SCAN+U (U = 1 eV on Cr)", "starting_structure": "a calculated one from the Open Quantum Materials Database"}, "values": {"magnetic_order": "ferromagnetic", "kind_of_order_is_decided_in_this_method": false, "net_moment_μB_per_formula_unit": 1.0, "magnetisation_T": 0.063, "site_moments_μB": {"Cr": 0.78}, "list_of_orders": [{"order": "spins opposed in none of the Cr–Cr pairs at 6.31 Å, all at 6.33 Å and all at 6.36 Å", "energy_meV_per_magnetic_atom": -0.1}, {"order": "parallel spins", "energy_meV_per_magnetic_atom": 0}, {"order": "spins opposed in half of the Cr–Cr pairs at 6.31 Å, half at 6.33 Å and none at 6.36 Å", "energy_meV_per_magnetic_atom": 0.1}, {"order": "spins opposed in half of the Cr–Cr pairs at 6.31 Å, half at 6.33 Å and all at 6.36 Å", "energy_meV_per_magnetic_atom": 0.2}, {"order": "spins opposed in all of the Cr–Cr pairs at 6.31 Å, all at 6.33 Å and none at 6.36 Å", "energy_meV_per_magnetic_atom": 0.2}]}, "ground_state": {"method": "r²SCAN+U", "program": "dft", "energy_above_hull_meV_per_atom": 38}, "notes_on_the_results": {"notes": ["By their coarse meshes of k-points, the list's energies can be several meV off.", "The lowest orders that were compared lie within 1 meV per magnetic atom of each other, so in this method the crystal would order only below about 10 K, if at all, unless other pairs of spins couple more strongly.", "The crystal's relaxation began in space group Imm2 with 8 atoms in the primitive cell, and didn't keep that symmetry.", "The magnetic order is undecided, since the lowest states are too close to rank with confidence. One of them has opposed spins and no net moment, and the values are for another.", "No state is clearly lower than this one, of those found from seven collinear starts. The list's distances and energies, per Cr, are from rougher runs with fewer k-points, on the structure relaxed from parallel spins. With the full k-points, and relaxed only where that promised a gain, the best other state lies 0.1 meV per Cr lower. That is so slight that parallel spins are shown by convention. The gap depends on the order: in r²SCAN+U and on the same k-points, another state, with opposed spins and no net moment, has a gap that is 0.13 eV wider. The list leaves out further states, from +0.3 up.", "The electrons with a U may settle in several states, and this is the lowest that a search found in this cell. The orbitals with a U have less symmetry than the starting structure, and the atoms were free to follow.", "In our tests on oxides of tetravalent or pentavalent Cr, so narrow a gap in r²SCAN with a U was typically a quarter of HSE06's. So it may be several times too narrow, though the only one that we could set against measurement was too wide."]}}